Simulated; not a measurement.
{"formula": "SrAl2O(BO3)2", "space_group": "R-3c", "property": "vacancy", "of": {"defect": "O vacancy", "site": ["O", "6a", 0, 0, 0.25], "charge": 0}, "method": {"name": "r²SCAN supercell, relaxed in a fixed cell", "program": "dft", "known_error": "In 25 pure metals the vacancy's energy was 0.3 eV from the measured one on average and up to 1.1 eV off, and O's in twelve oxides 0.8 eV and up to 1.9; no alloy or metallic compound was checked, and of magnetic compounds only two oxides, whose O vacancies were 0.3 and 0.9 eV too high."}, "notes": ["It is in a supercell of 96 atoms that repeats every 9.8 Å.", "In the compound the chemical potential of O is at most its element's, and wherever it is lower, the vacancy costs less by as much.", "Only the neutral defect was calculated, though in a crystal with a gap a charged one may cost less.", "An element's sites are numbered in the order in which the structure lists them.", "The remaining notes are on the crystal's structure and ground state.", "The gap in r²SCAN is typically 20 to 30% too narrow, by our tests."], "values": {"formation_energy_with_its_atom_put_in_its_element_eV": 5.86, "the_same_with_no_atom_moved_eV": 6.58, "element_as": "O₂ molecules", "change_of_net_moment_muB": 0.0}, "structure": {"cell": {"a": 4.915, "c": 47.997}, "sites": [["Sr", "6b", 0, 0, 0], ["Al", "12c", 0, 0, 0.215], ["B", "12c", 0, 0, 0.1327], ["O", "6a", 0, 0, 0.25], ["O", "36f", 0.0293, 0.4229, 0.0327]], "relaxed_in": "r²SCAN", "starting_structure": "a measured one from the Crystallography Open Database"}, "ground_state": {"method": "r²SCAN", "program": "dft", "energy_above_hull_meV_per_atom": 22, "magnetic_order": "none"}, "notes_on_the_results": {"notes": ["Of the sites that DFT relaxed, the cheapest is O1.", "Relaxing moves the nearest atoms: 2 Al by 0.33 Å inwards. The only distance that shortens by 0.4 Å or more, to under 3.6 Å, is Al–Al, from 3.36 to 2.71 Å.", "The crystal's gap in r²SCAN is 5.31 eV, and the vacancy leaves 2.0 electrons in it, about 1.4 eV above the valence band.", "A learned potential (PET-OMat) gave DFT its first guesses, and found no other low minimum by pushing the atoms around this vacancy. From the undistorted crystal, DFT reached the same energy. Also relaxed: O2, 0.61 eV higher (its largest move is O's 0.51 Å, its shortest new contact is Al–B at 2.37 Å and its highest filled level lies about 1.1 eV above the valence band)."]}, "run_times": {"this_property": ["The learned potential PET-OMat, relaxations of a supercell with a vacancy (95 atoms, 2 defect positions): 3.9 min on 16 vCPUs (AMD EPYC).", "r²SCAN relaxation in a fixed cell, 5 runs (4 k-points): from 9 s (95 atoms, 6 steps) to 28 s (95 atoms, 8 steps) on 16 vCPUs, summing to 98 s.", "r²SCAN single point, 10 runs (95 atoms): from 10 s to 45 s (both of those: 4 k-points, spin-polarised) on 16 vCPUs, summing to 3.8 min.", "r²SCAN single point, 3 runs: from 7 s (24 atoms, 16 k-points) to 35 s (95 atoms, 4 k-points) on 4 vCPUs (Intel Xeon), summing to 57 s.", "Together these used 2.5 vCPU-hours.", "Its runs, timed or not, include those on the perfect crystal, but not any shared ones behind its element's energy."]}}